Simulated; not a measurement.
{"formula": "Cr2WF8", "space_group": "P-1", "property": "infrared spectrum", "method": {"name": "r²SCAN+U (U = 1 eV on Cr and 3 eV on W), from the harmonic vibrations at Γ and the Born charges, with those charges from Berry phases, and with the electronic permittivity in HSE06", "program": "dft", "known_error": "In our tests of r²SCAN on 200 measured infrared and Raman lines of 41 crystals, half of the frequencies were within 1.6% and nine in ten within 7%, soft ones worst, but no intensity was compared with a measurement; none of those tests was on a magnet."}, "notes": ["In our tests HSE06's electronic permittivity was 5% below the measured one in MnO, and 7 to 25% below PBEsol+U's in four oxides.", "By symmetry, the optical modes are 15Ag, seen in Raman spectra alone; and 15Au, seen in infrared spectra alone.", "Only a few kinds of bond are examined in naming a mode's motion, so it may also stretch others.", "The lines are at their harmonic, transverse frequencies. Stability away from Γ wasn't calculated. Intensities are areas, averaged over directions and for a mole of the formula as it's written. A relative one has the largest as 100, and is null where symmetry forbids the line. Only the main shares of the kinetic energy are given.", "The values leave out spin–orbit coupling.", "The remaining notes are on the crystal's structure and ground state.", "The gap in r²SCAN+U may be too narrow, but a U on Mo or W can also open a gap in a crystal that is really a metal.", "The magnetic orders were compared without spin–orbit coupling, which is strong on W, and can change which is lowest.", "r²SCAN+U can choose the wrong magnetic order, or give one to a crystal that really has none."], "caution": "Some of these results are doubtful; see the notes after them.", "values": {"infrared_active_lines": 15, "strongest_line_cm-1": 505, "its_intensity_km_per_mol": 873, "total_intensity_km_per_mol": 3392, "highest_polar_longitudinal_frequency_cm-1": 640, "lines": [{"frequency_cm-1": 68, "symmetry": "Ag", "relative_intensity": null, "raman_active": true, "kinetic_energy": "F 89%"}, {"frequency_cm-1": 82, "symmetry": "Au", "relative_intensity": 12, "raman_active": false, "kinetic_energy": "Cr 45%, F 40%, W 15%"}, {"frequency_cm-1": 89, "symmetry": "Ag", "relative_intensity": null, "raman_active": true, "kinetic_energy": "F 55%, Cr 45%"}, {"frequency_cm-1": 107, "symmetry": "Au", "relative_intensity": 2, "raman_active": false, "kinetic_energy": "Cr 48%, W 28%, F 24%"}, {"frequency_cm-1": 126, "symmetry": "Ag", "relative_intensity": null, "raman_active": true, "kinetic_energy": "F 58%, Cr 42%"}, {"frequency_cm-1": 135, "symmetry": "Ag", "relative_intensity": null, "raman_active": true, "kinetic_energy": "F 68%, Cr 32%"}, {"frequency_cm-1": 146, "symmetry": "Ag", "relative_intensity": null, "raman_active": true, "kinetic_energy": "F 64%, Cr 36%"}, {"frequency_cm-1": 156, "symmetry": "Au", "relative_intensity": 9, "raman_active": false, "kinetic_energy": "F 88%"}, {"frequency_cm-1": 179, "symmetry": "Au", "relative_intensity": 4, "raman_active": false, "kinetic_energy": "F 77%, W 20%"}, {"frequency_cm-1": 193, "symmetry": "Au", "relative_intensity": 25, "raman_active": false, "kinetic_energy": "F 81%"}, {"frequency_cm-1": 201, "symmetry": "Au", "relative_intensity": 6, "raman_active": false, "kinetic_energy": "F 87%"}, {"frequency_cm-1": 205, "symmetry": "Ag", "relative_intensity": null, "raman_active": true, "kinetic_energy": "F 65%, Cr 35%"}, {"frequency_cm-1": 209, "symmetry": "Ag", "relative_intensity": null, "raman_active": true, "kinetic_energy": "F 90%"}, {"frequency_cm-1": 220, "symmetry": "Au", "relative_intensity": 8, "raman_active": false, "kinetic_energy": "F 67%, Cr 20%"}, {"frequency_cm-1": 235, "symmetry": "Ag", "relative_intensity": null, "raman_active": true, "kinetic_energy": "F 95%"}, {"frequency_cm-1": 265, "symmetry": "Ag", "relative_intensity": null, "raman_active": true, "kinetic_energy": "F 98%"}, {"frequency_cm-1": 272, "symmetry": "Au", "relative_intensity": 6, "raman_active": false, "kinetic_energy": "F 73%, Cr 19%"}, {"frequency_cm-1": 287, "symmetry": "Au", "relative_intensity": 6, "raman_active": false, "kinetic_energy": "F 80%, W 19%"}, {"frequency_cm-1": 298, "symmetry": "Au", "relative_intensity": 11, "raman_active": false, "kinetic_energy": "F 93%"}, {"frequency_cm-1": 309, "symmetry": "Ag", "relative_intensity": null, "raman_active": true, "kinetic_energy": "F 72%, Cr 28%"}, {"frequency_cm-1": 315, "symmetry": "Ag", "relative_intensity": null, "raman_active": true, "kinetic_energy": "F 74%, Cr 26%"}, {"frequency_cm-1": 349, "symmetry": "Au", "relative_intensity": 11, "raman_active": false, "kinetic_energy": "F 53%, Cr 38%"}, {"frequency_cm-1": 456, "symmetry": "Au", "relative_intensity": 84, "raman_active": false, "kinetic_energy": "F 75%, Cr 24%", "motion": "stretches Cr–F"}, {"frequency_cm-1": 463, "symmetry": "Ag", "relative_intensity": null, "raman_active": true, "kinetic_energy": "F 76%, Cr 24%", "motion": "stretches Cr–F"}, {"frequency_cm-1": 479, "symmetry": "Au", "relative_intensity": 51, "raman_active": false, "kinetic_energy": "F 88%", "motion": "stretches W–F and Cr–F"}, {"frequency_cm-1": 505, "symmetry": "Au", "relative_intensity": 100, "raman_active": false, "kinetic_energy": "F 85%", "motion": "stretches W–F"}, {"frequency_cm-1": 506, "symmetry": "Ag", "relative_intensity": null, "raman_active": true, "kinetic_energy": "F 98%", "motion": "stretches W–F and Cr–F"}, {"frequency_cm-1": 519, "symmetry": "Ag", "relative_intensity": null, "raman_active": true, "kinetic_energy": "F 97%", "motion": "stretches W–F and Cr–F"}, {"frequency_cm-1": 542, "symmetry": "Au", "relative_intensity": 54, "raman_active": false, "kinetic_energy": "F 86%", "motion": "stretches W–F"}, {"frequency_cm-1": 631, "symmetry": "Ag", "relative_intensity": null, "raman_active": true, "kinetic_energy": "F 100%", "motion": "stretches W–F and Cr–F"}]}, "structure": {"cell": {"a": 4.01, "b": 5.866, "c": 6.536, "alpha": 68.66, "beta": 87.91, "gamma": 88.51}, "sites": [["Cr", "2i", 0.2386, 0.3516, 0.3919], ["W", "1a", 0, 0, 0], ["F", "2i", 0.2319, 0.1049, 0.6984], ["F", "2i", 0.2438, 0.6898, 0.1423], ["F", "2i", 0.2618, 0.6368, 0.6028], ["F", "2i", 0.2535, 0.1806, 0.1366]], "relaxed_in": "r²SCAN+U (U = 1 eV on Cr and 3 eV on W)", "starting_structure": "a calculated one from the Alexandria database"}, "ground_state": {"method": "r²SCAN+U", "program": "dft", "energy_above_hull_meV_per_atom": 191, "magnetic_order": "antiferromagnetic"}, "notes_on_the_results": {"notes": ["The second strongest line, at 456 cm⁻¹, is 84% as strong as the strongest, so a small error could make them change places.", "The Born charges, as means over directions and each element's atoms, are 2.44 for Cr, 4.43 for W and −1.16 for F. A line's dipole needn't follow from the mean Born charges, since their principal values run from 3.46 to 5.00 for W and from −2.35 to −0.54 for F.", "The remaining notes are on the crystal's structure and ground state.", "The lowest calculated mixture of competing phases rests on the fitted energy of W, with which that metal's compounds are usually off by 0.1 eV for each of its atoms, and seldom by over 0.3. Alloys and other metal-rich compounds of W are left out in r²SCAN+U, and one of them might lower the mixture."]}, "run_times": {"this_property": ["r²SCAN+U finite-difference Γ-point phonons with their ground state (22 atoms, 80 k-points, spin-polarised): 20 min on 16 vCPUs (Intel Xeon).", "r²SCAN+U single point with Berry-phase polarisation, 34 runs (22 atoms, 6×6×6 k-mesh, spin-polarised): 49 s to 4.0 min each on 16 vCPUs, summing to 73 min.", "HSE06 single point (22 atoms, 36 k-points, spin-polarised): 4.5 min on 16 vCPUs (AMD EPYC).", "HSE06 DFPT permittivity and Born charges with their ground state (22 atoms, 36 k-points, further k-points of its own for the field's response, spin-polarised): 12 min on 32 vCPUs (Intel Xeon).", "Together these used 32 vCPU-hours."]}}